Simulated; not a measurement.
{"material": "amorphous Hf₈₂Sc₁₂Si₆ oxynitride with 30% N", "nominal_atomic_percent": {"Hf": 30.52, "N": 18.83, "O": 43.95, "Sc": 4.47, "Si": 2.23}, "how_its_cells_were_made": "The learned potential PET-MAD-S 1.6 cooled 6 melts of about 100 atoms (starting temperature 4300 to 4500 K) at 95 to 880 K/ps, with its pressure corrected to DFT's, to 45% of their starting temperature, and then to 300 K in a few ps. VASP, in r²SCAN+rVV10 without spin, then relaxed each glass's atoms and volume at 0 K. Springs kept the hot anions from pairing. So fast a quench leaves more disorder than a real glass has, and the composition may really crystallise or unmix.", "cell": "Number 3 of 6. One cell's values scatter about the glass's.", "atoms_in_the_cell": {"Hf": 30, "N": 19, "O": 43, "Sc": 5, "Si": 2}, "structure": {"method": "A learned potential's quench, last relaxed in r²SCAN+rVV10 by our DFT code.", "cubic_cell_side_angstrom": 10.835, "positions_angstrom": {"Hf": [[0.46, 10.15, 0.27], [7.83, 7.49, 6.3], [3.09, 8.33, 0.04], [9.36, 7.82, 3.41], [0.18, 2.85, 1.79], [4.75, 2.51, 5.34], [5.03, 3.58, 8.52], [5.08, 8.74, 7.67], [10.15, 9.81, 6.08], [1.4, 1.37, 4.75], [7.95, 8.82, 9.43], [8.19, 0.23, 1.5], [5.36, 0.19, 10.28], [2.06, 10.01, 8.02], [0.36, 6.68, 7.66], [10.43, 4.77, 5.21], [10.13, 1.9, 7.07], [6.55, 8.16, 1.87], [1.89, 3.74, 7.08], [8.32, 4.85, 2.11], [7.0, 1.15, 7.53], [1.64, 8.79, 3.19], [6.26, 5.35, 4.29], [2.68, 4.84, 10.68], [6.59, 10.11, 4.52], [8.85, 2.19, 3.99], [7.79, 4.24, 7.22], [9.95, 7.22, 0.3], [6.27, 6.07, 10.22], [7.56, 2.94, 10.24]], "N": [[1.31, 5.62, 6.03], [6.96, 5.7, 6.1], [7.42, 6.64, 3.06], [1.57, 9.04, 9.76], [6.82, 4.5, 9.04], [5.48, 9.6, 2.92], [7.89, 7.25, 0.11], [5.98, 1.82, 9.25], [8.7, 2.61, 8.53], [7.14, 3.67, 3.35], [9.97, 3.91, 3.24], [3.82, 4.55, 7.05], [4.36, 5.6, 9.52], [2.55, 9.57, 1.47], [10.26, 0.78, 5.0], [4.16, 1.25, 0.79], [1.84, 5.57, 8.69], [6.14, 2.98, 6.83], [0.57, 3.04, 5.74]], "O": [[0.02, 8.85, 4.36], [8.4, 9.07, 5.0], [6.87, 1.65, 0.92], [5.92, 0.64, 5.82], [6.54, 10.14, 8.43], [9.9, 6.33, 2.11], [3.68, 9.86, 6.97], [0.85, 8.57, 7.02], [7.6, 0.7, 3.51], [6.68, 4.49, 0.76], [4.4, 4.32, 4.43], [6.67, 7.44, 8.51], [9.83, 8.9, 10.1], [9.73, 1.4, 2.27], [3.76, 7.16, 7.22], [2.36, 6.59, 0.82], [3.24, 0.5, 9.26], [6.15, 8.61, 5.99], [4.8, 6.73, 3.98], [9.44, 6.66, 5.12], [8.83, 3.11, 5.81], [3.22, 3.01, 9.76], [0.63, 2.85, 8.4], [6.9, 9.83, 0.21], [9.75, 5.16, 7.27], [5.03, 7.15, 0.95], [2.33, 7.01, 3.64], [2.38, 10.46, 4.08], [1.36, 1.25, 0.21], [8.78, 0.24, 7.11], [0.91, 4.03, 0.29], [4.56, 9.08, 9.7], [0.68, 0.33, 7.21], [2.97, 2.06, 6.08], [9.22, 3.7, 0.44], [0.03, 8.7, 1.74], [9.5, 0.33, 0.04], [8.31, 9.19, 2.34], [3.9, 4.38, 1.46], [9.11, 8.28, 7.63], [4.74, 1.72, 3.49], [10.31, 6.12, 9.58], [1.59, 2.22, 3.0]], "Sc": [[5.37, 2.89, 1.96], [3.34, 6.06, 5.32], [3.86, 0.07, 2.58], [3.76, 6.2, 2.35], [10.4, 4.07, 9.54]], "Si": [[2.9, 1.53, 10.49], [3.45, 5.83, 8.12]]}}, "density": {"method": "The volume that VASP's r²SCAN+rVV10 gave after the learned potential's quench.", "known_error": "It was 4% from the measured density (root mean square) in 45 oxide glasses and dense films.", "g_per_cm3": 8.6}, "thermal_conductivity": {"method": "Calculated by the harmonic theory of Allen and Feldman, in r²SCAN+rVV10 without spin, by our plane-wave PAW DFT code. That relaxed the cell's atoms again at its volume, to 0.003 eV/Å, and found its force constants by perturbation theory, at 500 eV and Γ. They were interpolated to 4×4×4 wavevectors, with the long-ranged forces of the Born charges. A mode's diffusivity sums its couplings to the others by the heat flux, and we gave that sum's delta function a Gaussian's standard deviation of 1.2 meV, which is four spacings of the lower half of the modes. The modes have Bose–Einstein statistics, and the structure is frozen at every temperature. Anharmonicity, the long free paths of sound waves, any electrons' heat and a film's interfaces are left out.", "known_error": "It usually reads low, and it failed its check on films. For about 55 bulk oxide glasses at room temperature, it gave a median 0.8 of the measured value, and 0.65 to 1.1 for eight in ten. About a quarter of those were measured as diffusivities, which we multiplied by our own heat capacities. For 19 oxide and nitride films the median was 0.8 too, but that range was 0.5 to 1.6, and it predicted the changes between one laboratory's films no better than assuming none. In–Zn and In–Ga–Zn oxides read 0.45 to 0.75, and no oxide of Hf or Zr could be checked. Other temperatures are nearly unchecked, and the cold values can be much lower still, as Si₃N₄'s was at 100 K.", "at_300_k_w_per_m_k": 0.766, "along_x_y_and_z_at_300_k_w_per_m_k": [0.746, 0.751, 0.8], "by_temperature_w_per_m_k": {"100 K": 0.388, "150 K": 0.526, "200 K": 0.632, "250 K": 0.71, "300 K": 0.766, "400 K": 0.837, "500 K": 0.877, "600 K": 0.901}}, "dielectric_response": {"method": "Perturbation theory in r²SCAN+rVV10 by our DFT code, on a shifted 2×2×2 mesh, with the ions' part from the harmonic modes at Γ. One soft mode can dominate that part in a cell.", "known_error": "These weren't themselves checked against measurements. In 356 oxide cells both constants were a median 2% above those of a method in VASP, whose static constant erred by about 25% against measured oxides. That one was 1.6 to 1.8 times too high for five of nine films with much La or Zr, and only 0.4 to 0.6 of the four highest measured constants, those of Nb₂O₅, SrTa₂O₆, LaLuO₃ and a bismuth borate.", "electronic_dielectric_constant": 5.05, "static_dielectric_constant": 23.1, "mean_born_charges_e": {"Hf": 4.78, "N": -3.1, "O": -2.56, "Sc": 3.86, "Si": 3.19}}, "notes_on_the_results": {"remarks": ["2 of the 6 melts showed Bragg peaks at first, and ended amorphous only when cooled again, faster."]}, "run_times": ["r²SCAN+rVV10 relaxation, perturbation theory with a field and Allen–Feldman sums in our DFT code (99 atoms): 779 s on 16 vCPUs (AMD EPYC)."]}